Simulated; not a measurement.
{"material": "PdCu on CdSe(0001)", "family": "metallic compounds on III–V and II–VI semiconductors", "design": {"semiconductor": "CdSe", "face": "(0001)", "contact": "PdCu"}, "name": "PdCu on CdSe(0001)", "semiconductor": "CdSe", "semiconductor_face": "(0001)", "contact": "PdCu", "contact_structure": "relaxed from COD 9008813", "contact_space_group": "Pm-3m", "spin": "none, so any magnetic order is left out", "terminating_element": null, "segregated_element": null, "method": "Periodic cells of alternating semiconductor and contact, each with two interfaces and its own orientation of the contact, which takes the strain. The learned potential PET-MAD chose each cell's endings and arrangement. Our DFT code then relaxed all but the semiconductor's middle in r²SCAN (PAW, 480 eV). A barrier joins r²SCAN's Fermi level to the bulk's HSE06 band edges through the electrostatic potential in that middle, with spin–orbit coupling in the valence edge. It is the named face's, and the interface energy is the mean of that face's and the opposite one's. The interface energy is against the bulk semiconductor and the strained contact, whose strain energy is the learned potential's, at the chemical potentials given, which are in the middle of any range that is left free, and against the pure element for any added atoms. That with no reservoir has each cell at the potentials that favour it least, of those that the two crystals allow. A relaxation has settled once its forces are under 0.12 eV/Å and the next step promises under 0.03 eV, or once they are under 0.35 eV/Å and two steps have gained under 0.03 eV.", "check_against_measurements": {"summary": "This method failed its comparison with measurements on such contacts. Against 47 published barriers of cleanly laid contacts on III–V crystals, nearly all pure metals and two on an antimony-covered face, it was 0.30 eV off (root mean square), and 0.19 eV too low on average. The difference between two contacts on one crystal was 0.22 eV off, which is worse than the 0.17 eV of predicting none, though the difference between two semiconductors under one metal did beat that. These compounds, the ordered alloys and interface energies are unchecked. So these values are this method's, and aren't known to be a real contact's.", "properties": {}}, "notes": ["with one cell, the barrier is that of the arrangement found, and another search could give a different one", "on this polar face the barrier is rough, as the potential's slope in the semiconductor's middle is followed in a straight line to the face", "every interface is clean and at 0 K; the search lets the outer 3 to 4 Å of each crystal mix, which for a reactive metal can take up most or all of the contact, as that may be only 11 Å thick", "the search is short and can miss the lowest arrangement, and the barriers have no image lowering or band bending", "the k-mesh is shifted to leave out the zone's centre, so states at a band's very edge aren't sampled; a negative barrier means that the Fermi level lies in the band, and its size is rough", "VASP supplied the band edges' small steps from the k-mesh to the true extrema, and the spin–orbit shift", "the search could add or remove outer atoms, so the element that meets the contact needn't be the one that usually ends this face", "the comparison with measurements above has no II–VI crystal; in a separate one, electron barriers on ZnS, ZnTe and CdTe were nearly 0.4 eV too low"], "caution": "Some of these results are doubtful; see the notes after them.", "electron_barrier_eV": 0.43, "hole_barrier_eV": 0.98, "hse06_band_gap_eV": 1.41, "interface_energy_J_per_m2": 0.52, "interface_energy_with_no_reservoir_J_per_m2": 0.83, "values_are": "means over the cells", "cells_without_a_result": 0, "barrier_standard_error_eV": 0.14, "barrier_standard_error_is": "from the 0.14 eV by which such a contact's cells usually scatter", "chemical_potentials_against_the_elements_eV": {"Cd": -0.76, "Se": -0.76, "Pd": -0.13, "Cu": -0.13}, "cells": [{"contact_face": "(111)", "contact_strains_percent": [3.1, 3.1], "area_angstrom2": 49.1, "formula": "Cd21Cu21Pd24Se23", "electron_barrier_eV": 0.43, "hole_barrier_eV": 0.98, "interface_energy_J_per_m2": 0.52, "rough_electron_barrier_at_the_opposite_face_eV": 0.36, "k_mesh": [4, 4, 1], "largest_force_eV_per_angstrom": 0.037, "relaxation_settled": true, "thickest_mixed_layer_angstrom": 0.0, "contact_atoms": 45, "contact_atoms_over_3.6_angstrom_from_the_semiconductors": 27, "structure_from_the_learned_potential": {"lattice_angstrom": [[0.0, 7.528, 0.0], [-6.519, -3.764, 0.0], [2.175, 3.747, 37.475]], "species": ["Cu", "Cu", "Cu", "Pd", "Pd", "Pd", "Cu", "Cu", "Cu", "Pd", "Pd", "Pd", "Se", "Se", "Cd", "Cd", "Cd", "Se", "Se", "Se", "Cd", "Cd", "Cd", "Se", "Se", "Se", "Cd", "Cd", "Cd", "Se", "Se", "Se", "Cd", "Cd", "Cd", "Se", "Se", "Se", "Cd", "Cd", "Cd", "Se", "Se", "Se", "Cd", "Cd", "Cd", "Se", "Se", "Se", "Cd", "Cd", "Cd", "Se", "Se", "Se", "Pd", "Pd", "Pd", "Cu", "Cu", "Cu", "Pd", "Pd", "Pd", "Cu", "Cu", "Cu", "Pd", "Pd", "Pd", "Cu", "Cu", "Cu", "Pd", "Pd", "Pd", "Cu", "Cu", "Cu", "Pd", "Pd", "Pd", "Cu", "Cu", "Cu", "Pd", "Pd", "Pd"], "cartesian_positions_angstrom": [[-4.421, 4.971, -15.919], [-6.432, 1.207, -15.919], [-2.166, 1.349, -15.921], [-0.103, 7.464, -14.944], [-4.229, -0.064, -14.945], [-2.167, 3.889, -14.944], [-6.513, -1.254, -14.49], [-4.34, 2.508, -14.488], [-2.168, -1.257, -13.915], [-4.478, -2.588, -13.341], [-6.377, 1.174, -13.342], [-2.166, 1.405, -13.344], [-6.518, -1.258, -12.2], [-4.339, 2.513, -12.199], [-2.167, 4.384, -11.922], [-3.806, -0.309, -11.922], [-0.533, 7.212, -11.919], [-2.175, 3.812, -9.313], [-4.31, -0.015, -9.312], [-0.04, 7.514, -9.307], [-6.521, -1.247, -8.446], [-2.176, 6.278, -8.361], [-4.348, 2.516, -8.446], [-6.519, -1.255, -5.757], [-2.173, 6.273, -5.757], [-4.346, 2.509, -5.757], [-4.346, 0.0, -4.877], [0.0, 0.0, -4.877], [-2.173, 3.764, -4.877], [-4.346, 0.0, -2.212], [0.0, 0.0, -2.212], [-2.173, 3.764, -2.212], [-6.519, -1.255, -1.332], [-2.173, 6.273, -1.332], [-4.346, 2.509, -1.332], [-6.519, -1.255, 1.332], [-2.173, 6.273, 1.332], [-4.346, 2.509, 1.332], [-4.346, 0.0, 2.212], [0.0, 0.0, 2.212], [-2.173, 3.764, 2.212], [-4.346, 0.0, 4.877], [0.0, 0.0, 4.877], [-2.173, 3.764, 4.877], [-6.519, -1.255, 5.757], [-2.173, 6.273, 5.757], [-4.346, 2.509, 5.757], [-6.52, -1.256, 8.42], [-2.174, 6.272, 8.421], [-4.347, 2.508, 8.421], [-2.173, 3.762, 9.296], [-4.347, -0.002, 9.297], [-0.0, -0.001, 9.297], [-6.508, 1.275, 11.479], [-4.309, 4.992, 11.48], [-2.189, 1.228, 11.479], [-4.374, -0.034, 12.13], [-6.507, 3.801, 12.13], [-2.119, 3.73, 12.13], [-2.162, 6.26, 13.026], [-4.334, 2.497, 13.025], [-6.507, -1.268, 13.245], [-4.309, 4.987, 13.937], [0.01, 5.034, 13.936], [-2.19, 1.223, 13.937], [-4.374, -0.038, 14.799], [-6.508, 3.794, 14.799], [-2.121, 3.726, 14.798], [-2.162, 6.257, 15.574], [-4.335, 2.494, 15.573], [0.011, 2.494, 15.794], [0.012, 5.059, 16.475], [-2.209, 1.212, 16.476], [-4.287, 4.976, 16.476], [-4.378, -0.04, 17.364], [0.011, 7.561, 17.364], [-2.119, 3.724, 17.362], [-2.162, 6.258, 18.064], [-4.335, 2.494, 18.063], [0.01, 2.493, 18.374], [0.01, 5.054, 19.017], [-2.208, 1.213, 19.019], [-4.291, 4.977, 19.019], [-4.407, -0.056, 19.938], [0.01, 7.592, 19.938], [-2.094, 3.709, 19.937], [-2.164, 6.257, 20.57], [-4.336, 2.493, 20.569], [0.009, 2.493, 20.931]]}, "structure_relaxed_in_r2scan": {"lattice_angstrom": [[0.0, 7.528, 0.0], [-6.519, -3.764, 0.0], [2.127, 3.779, 37.46]], "species": ["Cu", "Cu", "Cu", "Pd", "Pd", "Pd", "Cu", "Cu", "Cu", "Pd", "Pd", "Pd", "Se", "Se", "Cd", "Cd", "Cd", "Se", "Se", "Se", "Cd", "Cd", "Cd", "Se", "Se", "Se", "Cd", "Cd", "Cd", "Se", "Se", "Se", "Cd", "Cd", "Cd", "Se", "Se", "Se", "Cd", "Cd", "Cd", "Se", "Se", "Se", "Cd", "Cd", "Cd", "Se", "Se", "Se", "Cd", "Cd", "Cd", "Se", "Se", "Se", "Pd", "Pd", "Pd", "Cu", "Cu", "Cu", "Pd", "Pd", "Pd", "Cu", "Cu", "Cu", "Pd", "Pd", "Pd", "Cu", "Cu", "Cu", "Pd", "Pd", "Pd", "Cu", "Cu", "Cu", "Pd", "Pd", "Pd", "Cu", "Cu", "Cu", "Pd", "Pd", "Pd"], "cartesian_positions_angstrom": [[-4.392, 4.971, -15.892], [-6.444, 1.213, -15.903], [-2.152, 1.321, -15.892], [-0.094, 7.464, -14.939], [-4.238, -0.06, -14.934], [-2.164, 3.88, -14.939], [-6.525, -1.258, -14.458], [-4.344, 2.519, -14.458], [-2.171, -1.254, -13.949], [-4.515, -2.59, -13.327], [-6.325, 1.144, -13.341], [-2.186, 1.444, -13.327], [-6.558, -1.288, -12.147], [-4.335, 2.563, -12.146], [-2.156, 4.403, -11.96], [-3.833, -0.294, -11.96], [-0.543, 7.196, -11.96], [-2.174, 3.816, -9.312], [-4.31, -0.016, -9.315], [-0.043, 7.508, -9.312], [-6.523, -1.25, -8.458], [-2.178, 6.28, -8.361], [-4.349, 2.517, -8.458], [-6.519, -1.255, -5.757], [-2.173, 6.273, -5.757], [-4.346, 2.509, -5.757], [-4.346, 0.0, -4.877], [0.0, 0.0, -4.877], [-2.173, 3.764, -4.877], [-4.346, 0.0, -2.212], [0.0, 0.0, -2.212], [-2.173, 3.764, -2.212], [-6.519, -1.255, -1.332], [-2.173, 6.273, -1.332], [-4.346, 2.509, -1.332], [-6.519, -1.255, 1.332], [-2.173, 6.273, 1.332], [-4.346, 2.509, 1.332], [-4.346, 0.0, 2.212], [0.0, 0.0, 2.212], [-2.173, 3.764, 2.212], [-4.346, 0.0, 4.877], [0.0, 0.0, 4.877], [-2.173, 3.764, 4.877], [-6.519, -1.255, 5.757], [-2.173, 6.273, 5.757], [-4.346, 2.509, 5.757], [-6.515, -1.26, 8.409], [-2.172, 6.27, 8.41], [-4.344, 2.506, 8.41], [-2.168, 3.758, 9.321], [-4.344, -0.004, 9.326], [0.002, -0.004, 9.326], [-6.492, 1.279, 11.482], [-4.285, 4.978, 11.472], [-2.185, 1.212, 11.483], [-4.372, -0.06, 12.16], [-6.484, 3.808, 12.16], [-2.077, 3.704, 12.144], [-2.143, 6.244, 13.033], [-4.31, 2.489, 13.032], [-6.49, -1.278, 13.253], [-4.282, 4.975, 13.941], [0.041, 5.03, 13.949], [-2.169, 1.204, 13.949], [-4.354, -0.048, 14.808], [-6.488, 3.784, 14.808], [-2.108, 3.72, 14.789], [-2.144, 6.248, 15.578], [-4.316, 2.485, 15.577], [0.022, 2.489, 15.779], [0.023, 5.039, 16.483], [-2.186, 1.212, 16.484], [-4.289, 4.977, 16.474], [-4.363, -0.034, 17.365], [0.013, 7.546, 17.365], [-2.128, 3.73, 17.348], [-2.163, 6.258, 18.085], [-4.335, 2.496, 18.085], [-0.003, 2.502, 18.342], [-0.001, 5.051, 19.026], [-2.209, 1.226, 19.027], [-4.317, 4.993, 19.014], [-4.41, -0.038, 19.933], [-0.007, 7.588, 19.932], [-2.134, 3.732, 19.921], [-2.183, 6.268, 20.592], [-4.354, 2.507, 20.592], [-0.023, 2.513, 20.906]]}}], "notes_on_the_results": {"notes": ["in cell 1 the two interfaces together are rich in the semiconductor's anions, as the search could choose among a face's endings and add atoms; a real contact with fewer to draw on could have another barrier", "the search could add or remove atoms at the chemical potentials given, as if from a reservoir, and the interface energy includes what that gained; had the two crystals been their only source, with pure elements left over, the same cells would give 0.83 J/m², or less if those elements reacted in turn", "the calculated gap is 0.2 to 0.4 eV narrower than the measured one"]}, "run_times": ["structure search with the learned potential PET-MAD (89 atoms): 654 s on 16 vCPUs (AMD EPYC).", "r²SCAN relaxation in our DFT code (89 atoms): 110 s on 16 vCPUs (Intel Xeon).", "r²SCAN single point in our DFT code (89 atoms): 478 s on 16 vCPUs (AMD EPYC)."]}